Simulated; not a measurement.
{"formula": "ErNiP", "space_group": "P6_3/mmc", "property": "band gap", "method": {"name": "HSE06, without phonons or spin–orbit coupling", "program": "our DFT code", "known_error": "In our tests HSE06 closed several narrow gaps, of up to 0.3 eV, and an optical one of 0.75 eV. A zero can also be false where the real crystal has a lower symmetry."}, "notes": ["The remaining notes are on the crystal's structure and ground state.", "Er is calculated as trivalent, with its 4f electrons held in the core, so their moment and levels are left out. Its PAW file is pslibrary's, regenerated with an added f projector that was set by agreement with VASP."], "values": {"band_gap_eV": 0.0}, "structure": {"cell": {"a": 3.854, "c": 15.211}, "sites": [["Er", "2a", 0, 0, 0], ["Er", "2b", 0, 0, 0.25], ["Ni", "4f", "1/3", "2/3", 0.1295], ["P", "4f", "1/3", "2/3", 0.6224]], "relaxed_in": "r²SCAN", "starting_structure": "a calculated one from the Materials Project"}, "ground_state": {"method": "r²SCAN", "program": "our DFT code", "energy_above_hull_meV_per_atom": 0, "band_gap_eV": 0.0, "magnetic_order_without_4f_moments": "none"}, "run_times": {"this_property": ["Our DFT code, HSE06 single point with band energies (12 atoms, 98 k-points, bands at 3 k-points): 1.8 min on 16 vCPUs (AMD EPYC)."]}}